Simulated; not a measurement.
{"material": "amorphous Hf₃₉Al₃₂Zr₂₉ oxide", "nominal_atomic_percent": {"Al": 11.27, "Hf": 13.73, "O": 64.79, "Zr": 10.21}, "how_its_cells_were_made": "The learned potential PET-MAD-S 1.6 cooled 6 melts of about 99 atoms (starting temperature 4200 to 4500 K) at 93 to 99 K/ps, with its pressure corrected to DFT's, to 45% of their starting temperature, and then to 300 K in a few ps. VASP, in r²SCAN+rVV10 without spin, then relaxed each glass's atoms and volume at 0 K. Springs kept the hot anions from pairing. So fast a quench leaves more disorder than a real glass has, and the composition may really crystallise or unmix.", "cell": "Number 2 of 6. One cell's values scatter about the glass's.", "atoms_in_the_cell": {"Al": 10, "Hf": 14, "O": 63, "Zr": 10}, "structure": {"method": "A learned potential's quench, last relaxed in r²SCAN+rVV10 by our DFT code.", "cubic_cell_side_angstrom": 10.423, "positions_angstrom": {"Al": [[5.56, 4.23, 2.91], [1.23, 0.34, 8.68], [10.33, 8.64, 0.79], [8.95, 0.96, 6.6], [1.66, 3.06, 2.94], [4.5, 9.56, 3.37], [5.73, 7.19, 9.38], [3.37, 2.53, 8.68], [3.21, 3.67, 0.98], [5.33, 4.75, 9.97]], "Hf": [[6.5, 0.91, 1.82], [9.59, 2.19, 0.33], [1.34, 5.58, 5.14], [5.76, 2.03, 4.88], [9.57, 1.78, 3.66], [7.71, 9.46, 4.12], [7.88, 6.65, 6.87], [0.86, 8.6, 6.75], [2.37, 0.41, 1.26], [2.65, 7.69, 9.21], [4.7, 10.02, 9.92], [5.66, 9.08, 6.93], [6.84, 1.74, 8.58], [8.29, 5.05, 9.89]], "O": [[7.03, 7.93, 8.32], [3.29, 4.07, 7.41], [0.24, 5.42, 3.46], [10.16, 2.0, 5.72], [4.6, 0.06, 1.67], [9.4, 8.04, 7.24], [9.48, 5.94, 5.54], [0.06, 3.03, 2.08], [2.93, 9.07, 0.21], [5.88, 8.46, 0.22], [6.48, 5.23, 8.49], [7.43, 9.58, 2.12], [6.58, 6.03, 0.24], [8.7, 8.1, 0.26], [4.55, 8.34, 8.49], [8.55, 2.43, 7.62], [10.27, 4.17, 10.05], [1.75, 6.74, 7.49], [8.75, 3.57, 4.25], [5.42, 6.56, 6.53], [5.23, 0.34, 8.02], [2.92, 2.24, 1.94], [2.79, 9.64, 3.03], [3.17, 6.18, 4.54], [1.49, 10.08, 5.48], [9.58, 10.07, 4.11], [4.21, 6.15, 9.57], [0.97, 7.64, 4.96], [6.16, 0.98, 10.33], [4.85, 4.23, 1.23], [2.24, 9.37, 8.02], [5.9, 0.17, 3.87], [6.17, 2.6, 2.91], [9.06, 5.42, 8.09], [3.35, 1.12, 9.9], [3.91, 1.46, 5.2], [7.12, 8.26, 5.64], [5.39, 8.05, 2.96], [2.07, 1.68, 7.71], [7.34, 4.94, 5.93], [8.82, 5.54, 1.5], [6.46, 5.72, 3.11], [5.09, 3.18, 9.02], [8.48, 1.53, 1.94], [7.57, 10.39, 7.4], [0.36, 9.03, 9.56], [2.2, 4.61, 2.02], [7.83, 1.08, 5.06], [0.67, 4.33, 6.75], [7.74, 3.2, 10.09], [1.42, 6.29, 10.06], [6.11, 2.62, 6.75], [0.85, 1.24, 10.2], [1.89, 3.6, 4.6], [0.61, 7.52, 1.94], [5.09, 4.08, 4.68], [8.61, 0.7, 9.69], [10.22, 0.01, 7.54], [0.49, 10.03, 1.73], [4.52, 8.82, 5.25], [2.56, 3.68, 9.8], [1.17, 1.38, 3.6], [8.31, 7.59, 3.37]], "Zr": [[1.4, 4.86, 8.54], [5.24, 4.47, 6.93], [7.06, 7.55, 1.66], [8.61, 5.56, 3.71], [0.96, 9.18, 3.63], [8.77, 9.26, 8.85], [1.97, 1.69, 5.62], [4.96, 6.83, 4.58], [9.14, 3.88, 6.33], [0.52, 5.55, 1.42]]}}, "density": {"method": "The volume that VASP's r²SCAN+rVV10 gave after the learned potential's quench.", "known_error": "It was 4% from the measured density (root mean square) in 45 oxide glasses and dense films.", "g_per_cm3": 6.88}, "thermal_conductivity": {"method": "Calculated by the harmonic theory of Allen and Feldman, in r²SCAN+rVV10 without spin, by our plane-wave PAW DFT code. That relaxed the cell's atoms again at its volume, to 0.003 eV/Å, and found its force constants by perturbation theory, at 500 eV and Γ. They were interpolated to 4×4×4 wavevectors, with the long-ranged forces of the Born charges. A mode's diffusivity sums its couplings to the others by the heat flux, and we gave that sum's delta function a Gaussian's standard deviation of 1.3 meV, which is four spacings of the lower half of the modes. The modes have Bose–Einstein statistics, and the structure is frozen at every temperature. Anharmonicity, the long free paths of sound waves, any electrons' heat and a film's interfaces are left out.", "known_error": "It usually reads low, and it failed its check on films. For about 55 bulk oxide glasses at room temperature, it gave a median 0.8 of the measured value, and 0.65 to 1.1 for eight in ten. About a quarter of those were measured as diffusivities, which we multiplied by our own heat capacities. For 19 oxide and nitride films the median was 0.8 too, but that range was 0.5 to 1.6, and it predicted the changes between one laboratory's films no better than assuming none. In–Zn and In–Ga–Zn oxides read 0.45 to 0.75, and no oxide of Hf or Zr could be checked. Other temperatures are nearly unchecked, and the cold values can be much lower still, as Si₃N₄'s was at 100 K.", "at_300_k_w_per_m_k": 0.95, "along_x_y_and_z_at_300_k_w_per_m_k": [0.897, 0.961, 0.992], "by_temperature_w_per_m_k": {"100 K": 0.421, "150 K": 0.613, "200 K": 0.762, "250 K": 0.871, "300 K": 0.95, "400 K": 1.05, "500 K": 1.11, "600 K": 1.14}}, "dielectric_response": {"method": "Perturbation theory in r²SCAN+rVV10 by our DFT code, on a shifted 2×2×2 mesh, with the ions' part from the harmonic modes at Γ. One soft mode can dominate that part in a cell.", "known_error": "These weren't themselves checked against measurements. In 356 oxide cells both constants were a median 2% above those of a method in VASP, whose static constant erred by about 25% against measured oxides. That one was 1.6 to 1.8 times too high for five of nine films with much La or Zr, and only 0.4 to 0.6 of the four highest measured constants, those of Nb₂O₅, SrTa₂O₆, LaLuO₃ and a bismuth borate.", "electronic_dielectric_constant": 4.19, "static_dielectric_constant": 25.6, "mean_born_charges_e": {"Al": 2.97, "Hf": 4.94, "O": -2.37, "Zr": 5.05}}, "run_times": ["r²SCAN+rVV10 relaxation, perturbation theory with a field and Allen–Feldman sums in our DFT code (97 atoms): 558 s on 16 vCPUs (AMD EPYC)."]}